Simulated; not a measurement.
{"formula": "Na2CuP4O12", "space_group": "C2/c", "property": "electric field gradients and quadrupole couplings", "method": {"name": "r²SCAN+U (U = 3 eV on Cu)", "program": "dft", "known_error": "In our tests on 74 crystals, none a known magnet or with a U, 83 quadrupole couplings lay typically 10% from the measured ones, but small ones can be far off, and in four salts with nearly degenerate d orbitals Fe's Mössbauer splittings were mostly 1.6 to 3 times too large."}, "notes": ["The gradients are for atoms at rest. Vzz is the tensor's principal value of largest size. A coupling is the size of eQVzz/h, for the isotope's tabulated quadrupole moment Q (Stone, IAEA, INDC(NDS)-0833, 2021). A site's number counts its element's sites in the structure's order.", "The gradients are those of the magnetic state, whose order, uneven filling of the orbitals or slight distortion can give a site a gradient or an asymmetry that the structure's symmetry forbids. Where it makes a site's atoms differ, the largest is given. An NQR line leaves out the hyperfine field of that order, which would split it.", "The remaining notes are on the crystal's structure and ground state.", "In our tests on ten oxides and oxychlorides of divalent Cu, the gap in r²SCAN with a U missed measured ones by 0.4 eV on average, and was from 1.0 too narrow to 0.4 too wide.", "r²SCAN+U can choose the wrong magnetic order, or give one to a crystal that really has none."], "caution": "The crystal's structure or ground state is in some doubt; see the notes after the results.", "structure": {"cell": {"a": 9.419, "b": 13.387, "c": 7.746, "beta": 95.76}, "sites": [["Na", "8f", 0.1746, 0.1417, 0.1964], ["Cu", "4e", 0, 0.6377, 0.25], ["P", "8f", 0.1042, 0.1557, 0.6237], ["P", "8f", 0.1375, 0.4265, 0.1751], ["O", "4e", 0, 0.3795, 0.25], ["O", "4e", 0, 0.8955, 0.25], ["O", "8f", 0.0495, 0.138, 0.441], ["O", "8f", 0.1221, 0.4622, 0.6585], ["O", "8f", 0.1354, 0.261, 0.6846], ["O", "8f", 0.171, 0.3676, 0.0229], ["O", "8f", 0.244, 0.0898, 0.6633]], "relaxed_in": "r²SCAN+U (U = 3 eV on Cu)", "starting_structure": "a measured one from the Crystallography Open Database"}, "values": {"sites": {"Na": {"Vzz_1e21_V_per_m2": 1.77, "asymmetry": 0.39, "isotope": "23Na", "quadrupole_coupling_size_MHz": 4.45, "highest_NQR_line_MHz": 2.28}, "Cu": {"Vzz_1e21_V_per_m2": -19.2, "asymmetry": 0.04, "Vzz_axis": "at 87° to its shortest bond (to O)", "isotope": "63Cu", "quadrupole_coupling_size_MHz": 102, "highest_NQR_line_MHz": 51.2}, "P1": {"Vzz_1e21_V_per_m2": -7.61, "asymmetry": 0.54}, "P2": {"Vzz_1e21_V_per_m2": -7.89, "asymmetry": 0.41}, "O1": {"Vzz_1e21_V_per_m2": 13.7, "asymmetry": 0.35, "isotope": "17O", "quadrupole_coupling_size_MHz": 8.47, "highest_NQR_line_MHz": 2.48}, "O2": {"Vzz_1e21_V_per_m2": 13.2, "asymmetry": 0.44, "isotope": "17O", "quadrupole_coupling_size_MHz": 8.18, "highest_NQR_line_MHz": 2.37}, "O3": {"Vzz_1e21_V_per_m2": 7.82, "asymmetry": 0.17, "isotope": "17O", "quadrupole_coupling_size_MHz": 4.84, "highest_NQR_line_MHz": 1.44}, "O4": {"Vzz_1e21_V_per_m2": 9.65, "asymmetry": 0.28, "isotope": "17O", "quadrupole_coupling_size_MHz": 5.97, "highest_NQR_line_MHz": 1.77}, "O5": {"Vzz_1e21_V_per_m2": 9.21, "asymmetry": 0.58, "isotope": "17O", "quadrupole_coupling_size_MHz": 5.7, "highest_NQR_line_MHz": 1.62}, "O6": {"Vzz_1e21_V_per_m2": 7.79, "asymmetry": 0.12, "isotope": "17O", "quadrupole_coupling_size_MHz": 4.82, "highest_NQR_line_MHz": 1.44}, "O7": {"Vzz_1e21_V_per_m2": 13.8, "asymmetry": 0.24, "isotope": "17O", "quadrupole_coupling_size_MHz": 8.56, "highest_NQR_line_MHz": 2.54}}}, "ground_state": {"method": "r²SCAN+U", "program": "dft", "energy_above_hull_meV_per_atom": 0, "magnetic_order": "ferromagnetic", "kind_of_order_is_decided_in_this_method": false}, "notes_on_the_results": {"notes": ["By Löwdin's projections, Cu's d orbitals hold 9.20 electrons, and dxy + dx²−y² − (dxz + dyz)/2 − dz² is −0.73, with z along the axis of Vzz. These counts move charge from anions to cations, so they compare only between sites with like neighbours, and to about 0.03 electron. A positive imbalance makes Vzz more positive, but uneven p orbitals, which aren't counted, often outweigh it.", "The remaining notes are on the crystal's structure and ground state.", "The magnetic order is undecided, since the lowest states are too close to rank with confidence.", "The gap depends on the order: in r²SCAN+U and on the same k-points, another state, with opposed spins and no net moment, has a gap that is 0.06 eV wider.", "The electrons with a U may settle in several states, and this is the lowest that a search found in this cell."]}, "run_times": {"this_property": ["r²SCAN+U single point with electric field gradients (38 atoms, 80 k-points, spin-polarised): 49 s on 16 vCPUs (AMD EPYC).", "r²SCAN+U single point (38 atoms, 80 k-points, spin-polarised): 61 s on 16 vCPUs (AMD EPYC).", "Together these used 29 vCPU-minutes."]}}